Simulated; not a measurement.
{"formula": "Sc4AgAl12", "space_group": "Im-3m", "property": "relaxed structure and formation energy", "method": {"name": "r²SCAN", "program": "dft", "known_error": "On alloys and other crystals with few anions or none in our tests, it missed measured formation enthalpies by 0.05 eV per atom and volumes by 1.5% on average. Its competing phases and elements may have used any of our builds. Put on one zero, their energies agreed within 0.13 meV per atom in nine of ten, but about one magnetic run in fifty ended in another state."}, "notes": ["A learned potential took the relaxation's first steps, and DFT finished it. No distortion of lower symmetry was looked for, except any that an order of spins or orbitals brings, so the crystal may be unstable against one.", "The hull is built from a list of measured and predicted phases of these elements, in the same method. Most of those were relaxed by a learned potential and then loosely by DFT, which in a few left the potential's cell as it was.", "In our tests the cohesive energies of 22 transition metals missed by 0.4 eV per atom on average, and a compound carries its elements' errors in proportion.", "The states at the Fermi level are averaged over about 0.1 eV.", "A label such as Al1 counts that element's sites, in the structure's order.", "The formation energy is relative to hcp Sc (ferromagnetic in r²SCAN, unlike the real metal; the moments lower that metal by about 40 meV per Sc atom), fcc Ag and fcc Al.", "Our list of phases has no other structure of this formula, so none was compared."], "structure": {"cell": {"a": 8.422}, "sites": [["Sc", "8c", 0.25, 0.25, 0.25], ["Ag", "2a", 0, 0, 0], ["Al", "12d", 0.25, 0, 0.5], ["Al", "12e", 0.2989, 0, 0]], "relaxed_in": "r²SCAN", "before_relaxation": {"source": "a calculated one from the Alexandria database", "space_group": "Im-3m", "cell": {"a": 8.468}, "sites": [["Sc", "8c", 0.25, 0.25, 0.25], ["Ag", "2a", 0, 0, 0], ["Al", "12d", 0.25, 0, 0.5], ["Al", "12e", 0.2992, 0, 0]]}}, "values": {"formation_energy_eV_per_atom": -0.379, "energy_above_hull_meV_per_atom": 73, "cohesive_energy_eV_per_atom": 4.03, "band_gap_eV": 0.0, "states_at_fermi_level_per_eV_per_atom": 0.34, "unenhanced_sommerfeld_coefficient_mJ_per_K2_per_mol_of_atoms": 0.81, "density_g_per_cm3": 3.4, "volume_Å3_per_atom": 17.57, "magnetic_order": "none", "dimensions_of_bonding": 3, "is_polar": false, "nearest_neighbours_Å": {"Ag–Al": 2.52, "Al–Al": 2.7, "Sc–Al": 2.98}, "neighbours": {"Sc": "12 Al (6 at 2.98 and 6 at 3.01 Å) [cuboctahedron]", "Ag": "6 Al at 2.52 Å [octahedron]", "Al1": "8 Al (4 at 2.70 and 4 at 2.98 Å) and 4 Sc at 2.98 Å [cuboctahedron]", "Al2": "1 Ag at 2.52 Å, 4 Al at 2.70 Å and 4 Sc at 3.01 Å"}, "shortest_distances_of_other_pairs_Å": {"Sc–Ag": 3.65}, "lowest_mixture_of_other_formulas": [{"formula": "ScAl3", "space_group": "Pm-3m", "share_of_atoms": 0.918, "formation_energy_eV_per_atom": -0.481, "structure_is_from": "the Materials Project"}, {"formula": "Ag4Al", "space_group": "P2_13", "share_of_atoms": 0.059, "formation_energy_eV_per_atom": -0.062, "structure_is_by_analogy": true}, {"formula": "ScAg2Al", "space_group": "Fm-3m", "share_of_atoms": 0.024, "formation_energy_eV_per_atom": -0.327, "structure_is_from": "the Materials Project"}], "energy_above_that_mixture_meV_per_atom": 73}, "notes_on_the_results": {"notes": ["No lower state came from starting with parallel or opposed spins."]}, "run_times": {"relaxation_and_ground_state": ["The learned potential PET-MAD, first guess at the structure, which DFT may not use (17 atoms): 14 s on 4 vCPUs (AMD EPYC).", "r²SCAN single point, 6 runs (17 atoms): from 7 s (5×5×5 k-mesh, light settings) to 12 s (7×7×7 k-mesh) on 4 vCPUs (AMD EPYC), summing to 57 s.", "r²SCAN single point, 3 runs (spin-polarised, light settings): from 8 s (17 atoms, 5×5×5 k-mesh) to 13 s (34 atoms, 54 k-points) on 16 vCPUs (AMD EPYC), summing to 33 s.", "r²SCAN relaxation (17 atoms, 5×5×5 k-mesh, 5 steps): 6 s on 16 vCPUs (AMD EPYC).", "r²SCAN single point with band energies (17 atoms, 6×6×6 k-mesh, bands at 47 k-points): 8 s on 16 vCPUs (AMD EPYC).", "Together these used 17 vCPU-minutes."]}}